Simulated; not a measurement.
{"formula": "LiSrBO3", "space_group": "P2_1/c", "property": "relaxed structure and ground state", "method": {"name": "PBE+D3", "program": "dft", "in_general": "The crystal is relaxed with density functional theory in a plane-wave PAW code, using PBE+D3, with spin. That is PBE, a GGA functional, with the D3(BJ) correction for dispersion forces. DFT starts from a learned potential's guess (PET-MAD or PET-OMat) where that lies near the starting structure, and from the starting structure too where the guess goes far. A few collinear magnetic orders are tried wherever a moment survives, and the relaxation keeps the starting symmetry unless such an order lowers it. All this is at 0 K, for perfectly ordered crystals, without zero-point energy, spin–orbit coupling or a Hubbard U."}, "values": {"volume_Å3_per_atom": 11.7, "density_g_per_cm3": 3.63, "formation_energy_eV_per_atom": -2.725, "band_gap_eV": 4.59, "least_direct_gap_eV": 4.84, "magnetic_order": "none"}, "structure": {"cell": {"a": 6.485, "b": 6.685, "c": 7.701, "beta": 122.78}, "sites": [["Li", "4e", 0.0916, 0.0933, 0.1934], ["Sr", "4e", 0.3346, 0.6227, 0.134], ["B", "4e", 0.2369, 0.1333, 0.9261], ["O", "4e", 0.0595, 0.1094, 0.7162], ["O", "4e", 0.2572, 0.5111, 0.5636], ["O", "4e", 0.3872, 0.2005, 0.4933]], "relaxed_in": "PBE+D3", "starting_structure": "a measured one from the Crystallography Open Database", "before_relaxation": {"space_group": "P2_1/c", "cell": {"a": 6.48, "b": 6.68, "c": 7.702, "beta": 123.11}, "sites": [["Li", "4e", 0.0928, 0.0914, 0.193], ["Sr", "4e", 0.3344, 0.6238, 0.1324], ["B", "4e", 0.2384, 0.1326, 0.927], ["O", "4e", 0.0618, 0.1105, 0.7178], ["O", "4e", 0.2596, 0.5103, 0.5633], ["O", "4e", 0.3867, 0.2007, 0.494]]}}, "measured": ["Measured at an unlisted temperature: a = 6.480 Å, b = 6.680 Å, c = 7.702 Å and β = 123.11° (Cheng et al., Chemistry of Materials 13, 1841, 2001; COD 4001744). The relaxed volume is 0.5% larger. In the measured cell, the relaxed fractional coordinates put every atom within 0.02 Å of its measured place."], "notes_on_the_results": {"notes": ["Relaxed LiSrBO₃: space group P2_1/c, 24 atoms in the primitive cell, 11.70 Å³ per atom, 3.63 g/cm³", "Neighbours: Li has 5 O at 1.95 to 2.17 Å. Sr has 7 O at 2.50 to 2.70 Å. B has 3 O (1 at 1.38, 1 at 1.39 and 1 at 1.40 Å). O1 has 1 B at 1.40 Å, 2 Li at 2.00 and 2.02 Å and 2 Sr at 2.52 and 2.69 Å. O2 has 1 B at 1.39 Å, 2 Li at 1.95 and 2.12 Å and 2 Sr at 2.50 and 2.56 Å. O3 has 1 B at 1.38 Å, 1 Li at 2.17 Å and 3 Sr (1 at 2.52, 1 at 2.53 and 1 at 2.70 Å). The shortest Li–B distance is 2.36 Å, Li–Li 2.83 Å, Sr–B 3.00 Å, Li–Sr 3.17 Å and Sr–Sr 3.85 Å.", "Formation energy: −2.725 eV per atom, from bcc Li (space group Im-3m), fcc Sr (space group Fm-3m), α-rhombohedral B (space group R-3m) and O₂ molecules.", "Magnetism: no moments survive from a start with parallel spins.", "Band gap (PBE+D3): 4.59 eV, indirect, from the zone-boundary point k = (0.5, 0, 0) to Γ. The least direct gap is 4.84 eV, at a point near k = (0.02, 0, 0.06). Here k is in the reciprocal axes of the conventional cell."]}, "run_times": {"this_calculation": ["The learned potential PET-MAD, first guess at the structure, which DFT may not use (24 atoms): 10 s on 4 vCPUs (Intel Xeon).", "PBE+D3 single point (24 atoms, 36 k-points, spin-polarised): 11 s on 4 vCPUs (AMD EPYC).", "PBE+D3 single point (24 atoms, 150 k-points): 6 s on 16 vCPUs (AMD EPYC).", "PBE+D3 relaxation (24 atoms, 36 k-points, 6 steps): 5 s on 16 vCPUs (AMD EPYC).", "PBE+D3 single point with band energies (24 atoms, 36 k-points, bands at 89 k-points): 15 s on 16 vCPUs (Intel Xeon).", "PBE+D3 single point with band energies, 2 runs (24 atoms, 36 k-points): 6 s (bands at 10 k-points) and 7 s (bands at 11 k-points) on 4 vCPUs (AMD EPYC).", "s-dftd3, D3 dispersion energies at several volumes (24 atoms): 1 s on 4 vCPUs (AMD EPYC).", "Together these used 9.3 vCPU-minutes."]}}